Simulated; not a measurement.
{"material": "Sb(0001) on BaF₂(110) (fluorite structure)", "family": "metal films on oxides and halides", "design": {"metal": "Sb(0001)", "substrate": "BaF2(110)"}, "interface": "Sb(0001) on BaF₂(110) (fluorite structure)", "metal_structure": "α-arsenic", "model": "A clean film on a clean face, at 0 K. It is strained to a common cell with at least six of its atoms to a layer, and never to a smaller one or a multiple of that, even where the two lattices match, so it usually meets the face at many different sites. The work of adhesion is the work to part them, or twice the metal's surface energy if that is less. The contact angle follows from it by the Young–Dupré equation.", "method": "r²SCAN+rVV10 with PAW, in the DFT code. The learned potential PET-MAD searched for the face's reconstruction and the film's placing, and DFT relaxed the lowest that it found, with the ceramic's lower half held and the film's outer layers rigid. There is no dipole correction. Each material's crystal, the ceramic's surface energy and the metal's were calculated once beforehand, and aren't among this design's timed runs. The crystals are from the DFT code, and a surface energy whose method isn't given above is from the DFT code.", "check_against_measurements": {"summary": "The work of adhesion was compared with published wetting, mostly read at second hand (Harding 1970, Ogino 1973, Li 1992, Gladkikh 2015, and others). Nearly all is of liquid drops, whose works were divided by 0.78, the median ratio of the liquids' measured tensions to the calculated surface energies. On 46 pairs, changes were 0.73 J/m² off, against 0.84 for predicting none, but changes of substrate alone were no better than predicting none, and Fe, Co and Ni on silica came out about 1 J/m² too low. So the least change is supported only for a change of metal. A single contact angle, fitted to all pairs, does better, at 0.60. Pairs that reacted in the laboratory were left out, though some are allowed here, such as Ti on MgO. The angle was not scored, and the height and the barrier are unchecked. Three pairs that were found later, on Y₂O₃ and BaTiO₃, were missed by 0.4 to 0.6 J/m², and leave those figures nearly as they are. Only 16 of the listed crystals were compared, so the rest are unchecked, as are films of Sb, Bi and compounds.", "properties": {"work of adhesion": {"bar": "missed, with an error in a change of 0.73 J/m² where at most 0.45 was allowed, and 73% of signs right where 80% were needed", "least_change_taken_as_resolved": "0.8 J/m²"}}, "failed": {"a work of adhesion's change between two substrates": "an error in a change of 0.68 J/m², against a bar of 0.45 and 0.60 for predicting no change"}}, "work_of_adhesion_J_per_m2": 0.2, "work_to_part_J_per_m2": 0.2, "work_to_part_before_sides_relax_J_per_m2": 0.2, "work_to_part_by_PET_MAD_J_per_m2": 0.11, "given_back_as_sides_relax_J_per_m2": {"film": 0.01, "ceramic": 0.0}, "contact_angle_degrees": 110, "metal_surface_energy_J_per_m2": 0.3, "ceramic_surface_energy_mean_of_both_faces_J_per_m2": 0.6, "first_layer_above_highest_ceramic_atom_angstrom": 3.28, "first_layer_to_nearest_ceramic_atom": {"Sb–F": {"least_angstrom": 3.48, "mean_angstrom": 3.59, "film_atoms": 8, "film_atoms_near_the_least": 8, "near_means_within_angstrom": 0.35}, "Sb–Ba": {"least_angstrom": 3.71, "mean_angstrom": 3.99, "film_atoms": 8, "film_atoms_near_the_least": 6, "near_means_within_angstrom": 0.35}}, "in_the_top_angstrom_of_a_cell_of_the_bare_face": "2 F and 1 Ba", "area_angstrom2": 134.2, "film_principal_strains": [0.0275, 0.0067], "angle_as_laid_between_film_shortest_in_plane_bond_and_face_shortest_repeat_degrees": 0.0, "k_mesh": [6, 1, 1], "electron_barrier_with_HSE06_edges_eV": 4.67, "ceramic_HSE06_gap_on_its_mesh_eV": 8.86, "barrier_range_over_the_middle_atoms_eV": 0.43, "barrier_definition": "The bulk's HSE06 conduction edge, lined up on the electrostatic potential at the slab's middle atoms, less the slab's r²SCAN+rVV10 Fermi level. The range is the span of those atoms' line-ups. That span is between single sites of a thin, relaxed slab, and isn't the mean's error. In 173 test designs the innermost atoms alone moved the mean by at most about 0.25 eV.", "crystals": ["Sb is indexed in R-3m, with a = 4.328 Å, c = 11.344 Å, as DFT relaxed it. It started from the Crystallography Open Database's entry 9009655, which PET-MAD relaxed first."], "structure_relaxed_by_PET_MAD": {"cell_angstrom": [[4.357, 0.0, 0.0], [0.0, 30.808, 0.0], [0.0, 0.0, 30.1]], "elements": ["F", "F", "F", "F", "F", "Ba", "Ba", "Ba", "Ba", "Ba", "F", "F", "F", "F", "F", "F", "F", "F", "F", "F", "Ba", "Ba", "Ba", "Ba", "Ba", "F", "F", "F", "F", "F", "F", "F", "F", "F", "F", "Ba", "Ba", "Ba", "Ba", "Ba", "F", "F", "F", "F", "F", "F", "F", "F", "F", "F", "Ba", "Ba", "Ba", "Ba", "Ba", "F", "F", "F", "F", "F", "Sb", "Sb", "Sb", "Sb", "Sb", "Sb", "Sb", "Sb", "Sb", "Sb", "Sb", "Sb", "Sb", "Sb", "Sb", "Sb", "Sb", "Sb", "Sb", "Sb", "Sb", "Sb", "Sb", "Sb", "Sb", "Sb", "Sb", "Sb", "Sb", "Sb", "Sb", "Sb", "Sb", "Sb", "Sb", "Sb", "Sb", "Sb", "Sb", "Sb", "Sb", "Sb", "Sb", "Sb", "Sb", "Sb", "Sb", "Sb"], "positions_angstrom": [[2.179, 1.425, 5.513], [2.179, 7.587, 5.513], [2.179, 13.748, 5.513], [2.179, 19.91, 5.513], [2.179, 26.071, 5.513], [4.356, 0.0, 5.547], [4.356, 6.162, 5.547], [4.356, 12.323, 5.547], [4.356, 18.485, 5.547], [4.356, 24.646, 5.547], [2.181, 4.732, 5.5], [2.181, 10.894, 5.5], [2.181, 17.055, 5.5], [2.181, 23.217, 5.5], [2.181, 29.378, 5.5], [0.0, 4.621, 7.596], [0.0, 10.783, 7.596], [0.0, 16.944, 7.596], [0.0, 23.106, 7.596], [0.0, 29.267, 7.596], [2.178, 3.081, 7.596], [2.178, 9.242, 7.596], [2.178, 15.404, 7.596], [2.178, 21.565, 7.596], [2.178, 27.727, 7.596], [0.0, 1.54, 7.596], [0.0, 7.702, 7.596], [0.0, 13.863, 7.596], [0.0, 20.025, 7.596], [0.0, 26.186, 7.596], [2.187, 1.543, 9.813], [2.18, 7.707, 9.804], [2.171, 13.86, 9.799], [2.171, 20.032, 9.81], [2.18, 26.187, 9.798], [0.008, 0.003, 9.887], [0.001, 6.159, 9.882], [-0.008, 12.317, 9.884], [-0.007, 18.488, 9.884], [0.001, 24.642, 9.881], [2.183, 4.61, 9.808], [2.173, 10.776, 9.81], [2.173, 16.941, 9.803], [2.181, 23.095, 9.81], [2.188, 29.269, 9.803], [4.362, 4.518, 11.946], [4.346, 10.679, 11.959], [4.346, 16.846, 11.953], [4.355, 23.0, 11.948], [4.369, 29.169, 11.957], [2.191, 3.08, 11.871], [2.17, 9.24, 11.866], [2.161, 15.399, 11.852], [2.17, 21.566, 11.872], [2.188, 27.728, 11.852], [0.018, 1.637, 11.966], [0.002, 7.798, 11.944], [-0.015, 13.955, 11.954], [-0.011, 20.126, 11.95], [0.007, 26.284, 11.937], [3.228, 8.063, 15.519], [5.399, 35.007, 15.515], [3.248, 15.756, 15.552], [5.423, 11.902, 15.462], [3.217, 23.446, 15.498], [5.417, 19.618, 15.479], [3.207, 31.165, 15.453], [5.379, 27.319, 15.542], [5.41, 6.761, 16.974], [3.217, 33.7, 16.97], [5.428, 14.44, 16.987], [3.24, 10.631, 16.961], [5.401, 22.162, 16.977], [3.235, 18.336, 16.968], [5.388, 29.899, 16.954], [3.202, 26.005, 16.981], [5.401, 9.29, 19.309], [3.223, 5.439, 19.309], [5.401, 16.992, 19.309], [3.223, 13.141, 19.309], [5.401, 24.694, 19.309], [3.223, 20.843, 19.309], [5.401, 32.396, 19.309], [3.223, 28.544, 19.309], [3.223, 8.006, 20.819], [5.401, 34.963, 20.819], [3.223, 15.708, 20.819], [5.401, 11.857, 20.819], [3.223, 23.41, 20.819], [5.401, 19.559, 20.819], [3.223, 31.112, 20.819], [5.401, 27.261, 20.819], [5.401, 6.723, 23.09], [3.223, 33.679, 23.09], [5.401, 14.424, 23.09], [3.223, 10.574, 23.09], [5.401, 22.126, 23.09], [3.223, 18.275, 23.09], [5.401, 29.828, 23.09], [3.223, 25.977, 23.09], [5.401, 9.29, 24.6], [3.223, 5.439, 24.6], [5.401, 16.992, 24.6], [3.223, 13.141, 24.6], [5.401, 24.694, 24.6], [3.223, 20.843, 24.6], [5.401, 32.396, 24.6], [3.223, 28.544, 24.6]]}, "structure_relaxed_by_DFT": {"cell_angstrom": [[4.357, 0.0, 0.0], [0.0, 30.808, 0.0], [0.0, 0.0, 30.1]], "elements": ["F", "F", "F", "F", "F", "Ba", "Ba", "Ba", "Ba", "Ba", "F", "F", "F", "F", "F", "F", "F", "F", "F", "F", "Ba", "Ba", "Ba", "Ba", "Ba", "F", "F", "F", "F", "F", "F", "F", "F", "F", "F", "Ba", "Ba", "Ba", "Ba", "Ba", "F", "F", "F", "F", "F", "F", "F", "F", "F", "F", "Ba", "Ba", "Ba", "Ba", "Ba", "F", "F", "F", "F", "F", "Sb", "Sb", "Sb", "Sb", "Sb", "Sb", "Sb", "Sb", "Sb", "Sb", "Sb", "Sb", "Sb", "Sb", "Sb", "Sb", "Sb", "Sb", "Sb", "Sb", "Sb", "Sb", "Sb", "Sb", "Sb", "Sb", "Sb", "Sb", "Sb", "Sb", "Sb", "Sb", "Sb", "Sb", "Sb", "Sb", "Sb", "Sb", "Sb", "Sb", "Sb", "Sb", "Sb", "Sb", "Sb", "Sb", "Sb", "Sb"], "positions_angstrom": [[2.179, 1.425, 5.513], [2.179, 7.587, 5.513], [2.179, 13.748, 5.513], [2.179, 19.91, 5.513], [2.179, 26.071, 5.513], [4.356, 0.0, 5.547], [4.356, 6.162, 5.547], [4.356, 12.323, 5.547], [4.356, 18.485, 5.547], [4.356, 24.646, 5.547], [2.181, 4.732, 5.5], [2.181, 10.894, 5.5], [2.181, 17.055, 5.5], [2.181, 23.217, 5.5], [2.181, 29.378, 5.5], [0.0, 4.621, 7.596], [0.0, 10.783, 7.596], [0.0, 16.944, 7.596], [0.0, 23.106, 7.596], [0.0, 29.267, 7.596], [2.178, 3.081, 7.596], [2.178, 9.242, 7.596], [2.178, 15.404, 7.596], [2.178, 21.565, 7.596], [2.178, 27.727, 7.596], [0.0, 1.54, 7.596], [0.0, 7.702, 7.596], [0.0, 13.863, 7.596], [0.0, 20.025, 7.596], [0.0, 26.186, 7.596], [2.195, 1.54, 9.8], [2.18, 7.707, 9.794], [2.161, 13.854, 9.786], [2.165, 20.034, 9.804], [2.189, 26.182, 9.785], [0.018, 0.004, 9.87], [0.004, 6.161, 9.857], [-0.016, 12.32, 9.866], [-0.015, 18.49, 9.862], [0.008, 24.641, 9.86], [2.184, 4.616, 9.795], [2.166, 10.784, 9.797], [2.162, 16.95, 9.785], [2.184, 23.098, 9.802], [2.196, 29.276, 9.79], [4.369, 4.523, 11.904], [4.34, 10.697, 11.958], [4.326, 16.849, 11.908], [4.36, 23.01, 11.932], [4.387, 29.182, 11.943], [2.207, 3.078, 11.85], [2.164, 9.246, 11.844], [2.134, 15.399, 11.827], [2.169, 21.567, 11.86], [2.217, 27.727, 11.829], [0.03, 1.625, 11.961], [-0.001, 7.803, 11.907], [-0.036, 13.944, 11.938], [-0.02, 20.12, 11.938], [0.026, 26.278, 11.908], [3.247, 8.045, 15.282], [5.381, 35.042, 15.281], [3.275, 15.78, 15.331], [5.41, 11.932, 15.157], [3.228, 23.493, 15.213], [5.408, 19.596, 15.211], [3.22, 31.164, 15.16], [5.359, 27.32, 15.321], [5.422, 6.784, 16.779], [3.205, 33.703, 16.725], [5.448, 14.444, 16.76], [3.233, 10.658, 16.685], [5.406, 22.179, 16.695], [3.233, 18.363, 16.751], [5.396, 29.924, 16.708], [3.186, 26.017, 16.777], [5.405, 9.285, 19.009], [3.227, 5.434, 19.009], [5.405, 16.986, 19.009], [3.227, 13.136, 19.009], [5.405, 24.688, 19.009], [3.227, 20.838, 19.009], [5.405, 32.39, 19.009], [3.227, 28.539, 19.009], [3.227, 8.001, 20.519], [5.405, 34.958, 20.519], [3.227, 15.703, 20.519], [5.405, 11.852, 20.519], [3.227, 23.405, 20.519], [5.405, 19.554, 20.519], [3.227, 31.107, 20.519], [5.405, 27.256, 20.519], [5.405, 6.717, 22.79], [3.227, 33.674, 22.79], [5.405, 14.419, 22.79], [3.227, 10.568, 22.79], [5.405, 22.121, 22.79], [3.227, 18.27, 22.79], [5.405, 29.823, 22.79], [3.227, 25.972, 22.79], [5.405, 9.285, 24.3], [3.227, 5.434, 24.3], [5.405, 16.986, 24.3], [3.227, 13.136, 24.3], [5.405, 24.688, 24.3], [3.227, 20.838, 24.3], [5.405, 32.39, 24.3], [3.227, 28.539, 24.3]]}, "run_times": ["search of a film's placings with PET-MAD (108 atoms): 53 s on 16 vCPUs (AMD EPYC).", "r²SCAN+rVV10 relaxation of a slab, 5 runs (48 to 108 atoms): 44 to 247 s each on 16 vCPUs (AMD EPYC, Intel Xeon).", "r²SCAN+rVV10 relaxation of a joined cell (108 atoms): 361 s on 16 vCPUs (AMD EPYC).", "r²SCAN+rVV10 relaxation of a bare slab, 2 runs (60 atoms): 77 to 115 s each on 16 vCPUs (AMD EPYC, Intel Xeon).", "r²SCAN+rVV10 relaxation of a bare film in the DFT code, 2 runs (48 atoms): 57 to 152 s each on 16 vCPUs (AMD EPYC, Intel Xeon).", "r²SCAN+rVV10 single point of a crystal (3 atoms): 3 s on 16 vCPUs (AMD EPYC).", "HSE06 single point of a crystal (3 atoms): 5 s on 16 vCPUs (AMD EPYC).", "r²SCAN+rVV10 single point of a joined cell (108 atoms): 122 s on 16 vCPUs (Intel Xeon)."]}